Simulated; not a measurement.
{"formula": "Hf2Ni3AuAl2", "space_group": "P3m1", "property": "relaxed structure and formation energy", "method": {"name": "r²SCAN", "program": "our DFT code", "known_error": "On alloys and other crystals with few anions or none in our tests, it missed measured formation enthalpies by 0.05 eV per atom and volumes by 1.5% on average. Its competing phases and elements may have used any of our builds. Put on one zero, their energies agreed within 0.13 meV per atom in nine of ten, but about one magnetic run in fifty ended in another state."}, "notes": ["A learned potential took the relaxation's first steps, and DFT finished it. No distortion of lower symmetry was looked for, except any that an order of spins or orbitals brings, so the crystal may be unstable against one.", "The values with spin–orbit coupling rest on a further run, with no atom moved. All the others leave it out. In our tests on six compounds, our DFT code and VASP differed by 0.01 eV per atom on average in the coupling's effect on the formation energy.", "The hull is built from a list of measured and predicted phases of these elements, in the same method. Most of those were relaxed by a learned potential and then loosely by DFT, which in a few left the potential's cell as it was.", "In our tests the cohesive energies of 22 transition metals missed by 0.4 eV per atom on average, and a compound carries its elements' errors in proportion.", "The states at the Fermi level are averaged over about 0.1 eV.", "A label such as Hf1 counts that element's sites, in the structure's order.", "The formation energy is relative to hcp Hf, ferromagnetic fcc Ni, fcc Au and fcc Al.", "Our list of phases has no other structure of this formula, so none was compared."], "values": {"formation_energy_eV_per_atom": -0.648, "energy_above_hull_meV_per_atom": 2, "cohesive_energy_eV_per_atom": 5.31, "band_gap_eV": 0.0, "states_at_fermi_level_per_eV_per_atom": 0.23, "unenhanced_sommerfeld_coefficient_mJ_per_K2_per_mol_of_atoms": 0.54, "density_g_per_cm3": 10.73, "volume_Å3_per_atom": 15.17, "magnetic_order": "none", "formation_energy_with_spin_orbit_eV_per_atom": -0.664, "band_gap_with_spin_orbit_eV": 0.0, "states_at_fermi_level_with_spin_orbit_per_eV_per_atom": 0.23, "dimensions_of_bonding": 3, "is_polar": true, "nearest_neighbours_Å": {"Ni–Al": 2.43, "Hf–Ni": 2.58, "Au–Al": 2.59}, "neighbours": {"Hf1": "5 Ni (1 at 2.58, 3 at 2.70 and 1 at 2.94 Å), 3 Au at 2.80 Å and 3 Al at 3.09 Å", "Hf2": "7 Ni (1 at 2.60, 3 at 2.70 and 3 at 2.77 Å), 1 Au at 2.87 Å and 6 Al (3 at 3.03 and 3 at 3.05 Å)", "Ni1": "3 Al at 2.47 Å, 4 Hf (1 at 2.58 and 3 at 2.70 Å) and 4 Ni (1 at 2.67 and 3 at 2.74 Å)", "Ni2": "3 Al at 2.43 Å, 1 Ni at 2.67 Å, 4 Hf (3 at 2.77 and 1 at 2.94 Å) and 3 Au at 2.80 Å", "Ni3": "3 Al at 2.49 Å, 4 Hf (1 at 2.60 and 3 at 2.70 Å), 1 Au at 2.72 Å and 3 Ni at 2.74 Å", "Au": "3 Al at 2.59 Å, 4 Ni (1 at 2.72 and 3 at 2.80 Å) and 4 Hf (3 at 2.80 and 1 at 2.87 Å)", "Al1": "6 Ni (3 at 2.47 and 3 at 2.49 Å) and 6 Hf (3 at 3.05 and 3 at 3.09 Å)", "Al2": "3 Ni at 2.43 Å, 3 Au at 2.59 Å and 3 Hf at 3.03 Å"}, "shortest_distances_of_other_pairs_Å": {"Al–Al": 3.75}, "lowest_mixture_of_other_formulas": [{"formula": "Ni2HfAl", "space_group": "P6_3/mmc", "share_of_atoms": 0.5, "formation_energy_eV_per_atom": -0.653, "structure_is_from": "Alexandria"}, {"formula": "HfAu2", "space_group": "I4/mmm", "share_of_atoms": 0.188, "formation_energy_eV_per_atom": -0.596, "structure_is_from": "the Materials Project"}, {"formula": "HfNiAl", "space_group": "P-62m", "share_of_atoms": 0.188, "formation_energy_eV_per_atom": -0.674, "structure_is_from": "the Materials Project"}, {"formula": "NiAl", "space_group": "Pm-3m", "share_of_atoms": 0.125, "formation_energy_eV_per_atom": -0.676, "structure_is_from": "the Materials Project"}], "energy_above_that_mixture_meV_per_atom": 2}, "structure": {"cell": {"a": 4.138, "c": 8.184}, "sites": [["Hf", "1a", 0, 0, 0], ["Hf", "1b", "1/3", "2/3", 0.4704], ["Ni", "1a", 0, 0, 0.3156], ["Ni", "1a", 0, 0, 0.6413], ["Ni", "1b", "1/3", "2/3", 0.1527], ["Au", "1b", "1/3", "2/3", 0.8206], ["Al", "1c", "2/3", "1/3", 0.2391], ["Al", "1c", "2/3", "1/3", 0.6974]], "relaxed_in": "r²SCAN", "before_relaxation": {"source": "a calculated one from the Open Quantum Materials Database", "space_group": "P3m1", "cell": {"a": 4.158, "c": 8.185}, "sites": [["Hf", "1a", 0, 0, 0], ["Hf", "1b", "1/3", "2/3", 0.471], ["Ni", "1a", 0, 0, 0.3165], ["Ni", "1a", 0, 0, 0.6406], ["Ni", "1b", "1/3", "2/3", 0.1531], ["Au", "1b", "1/3", "2/3", 0.8224], ["Al", "1c", "2/3", "1/3", 0.2387], ["Al", "1c", "2/3", "1/3", 0.6981]]}}, "notes_on_the_results": {"notes": ["No lower state came from starting with parallel spins."]}, "run_times": {"relaxation_and_ground_state": ["The learned potential PET-OMat, first guess at the structure, which DFT may not use (8 atoms): 8 s on 4 vCPUs (AMD EPYC).", "Our DFT code, r²SCAN single point, 5 runs (8 atoms): from 10 s (375 k-points, light settings) to 20 s (882 k-points) on 4 vCPUs (AMD EPYC), summing to 79 s.", "Our DFT code, r²SCAN relaxation (8 atoms, 405 k-points, 4 steps): 10 s on 16 vCPUs (AMD EPYC).", "Our DFT code, r²SCAN single point with band energies (8 atoms, 450 k-points, bands at 212 k-points): 13 s on 16 vCPUs (AMD EPYC).", "Our DFT code, r²SCAN single point with density of states (8 atoms, 196 k-points, 1,568-point k-mesh for the density of states): 27 s on 4 vCPUs (AMD EPYC).", "Our DFT code, r²SCAN+SOC single point with density of states (8 atoms, 196 k-points, 1,568-point k-mesh for the density of states): 28 s on 16 vCPUs (AMD EPYC).", "Together these used 21 vCPU-minutes."]}}